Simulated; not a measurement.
{"formula": "Nb3Br8", "space_group": "R-3m", "property": "the optical frequencies, with the atoms that move in each", "method": {"name": "lattice dynamics at Γ, starting from the crystal as relaxed in LAK", "program": "VASP 6.6.1", "run_in": "LAK", "as_run": ["VASP calculated the vibrations at Γ from displacements in LAK, for the relaxed crystal, in its magnetic order."], "in_general": "The harmonic frequencies at the zone centre of the primitive cell are calculated in the ground state's own method and magnetic order, for a metal or an insulator. They leave out the longitudinal shift, anharmonicity and the rest of the zone, so they can't show that a crystal is stable. Against 15 or more crystals' measurements, r²SCAN's and HSE06's highest frequency was typically 2 or 3% off, more if soft. Our DFT code gives the force constants, or VASP the forces on displaced atoms, from which our own scripts take them. The scripts impose the crystal's symmetry and the acoustic sum rule, and find the modes."}, "notes": ["VASP calculated the vibrations at Γ from displacements in LAK, for the relaxed crystal, in its magnetic order."], "caution": "Some of these results are doubtful; see the notes after them.", "structure": {"cell": {"a": 7.225, "c": 40.129}, "sites": [["Nb", "18h", 0.1329, 0.8671, 0.4154], ["Br", "6c", 0, 0, 0.2152], ["Br", "6c", 0, 0, 0.3654], ["Br", "18h", 0.1644, 0.8356, 0.9541], ["Br", "18h", 0.1656, 0.8344, 0.5404]], "relaxed_in": "LAK", "starting_structure": "a measured one from the Crystallography Open Database"}, "values": {"lowest_optical_vibration_at_Γ_in_cm⁻¹": 15, "highest_vibration_at_Γ_without_the_longitudinal_shift_in_cm⁻¹": 295}, "notes_on_the_results": {"notes": ["Optical vibrations at Γ in cm⁻¹, each with the element that has the largest share of its kinetic energy: 15 (×2, 69% Br), 40 (69% Br), 67 (×2, 99% Br), 67 (×2, 98% Br), 80 (×2, 90% Br), 85 (72% Br), 86 (×2, 89% Br), 87 (71% Br), 106 (×2, 88% Br), 107 (×2, 89% Br), 114 (99% Br), 115 (98% Br), 121 (99% Br), 122 (98% Br), 123 (99% Br), 123 (×2, 86% Br), 124 (×2, 87% Br), 124 (99% Br), 131 (94% Br), 132 (91% Br), 136 (×2, 91% Br), 136 (×2, 89% Br), 147 (×2, 88% Br), 148 (×2, 85% Br), 151 (×2, 89% Br), 152 (×2, 90% Br), 163 (97% Br), 164 (98% Br), 186 (×2, 51% Br), 186 (×2, 50% Nb), 191 (88% Br), 194 (88% Br), 201 (71% Nb), 202 (70% Nb), 234 (×2, 79% Nb), 236 (×2, 78% Nb), 262 (×2, 71% Nb), 264 (83% Nb), 265 (85% Nb), 265 (×2, 70% Nb), 288 (61% Nb), 295 (60% Nb). In a polar crystal these are the transverse frequencies.", "The lowest frequency is too near zero to tell whether the crystal would distort, since for such a vibration a real one under 20 cm⁻¹ can't be told from an imaginary one.", "Each element's frequency in cm⁻¹, if one of its atoms moved in every primitive cell, all in step, with the other atoms held, as a root mean square over sites and directions: Nb 208 and Br 138. The root mean square of all the frequencies at Γ, with the three acoustic ones as zero, is 160 cm⁻¹."], "on_the_method": {"caveats": ["The lowest frequency is too near zero to tell whether the crystal would distort, since for such a vibration a real one under 20 cm⁻¹ can't be told from an imaginary one."]}}, "run_times": {"this_calculation": ["VASP, LAK forces in one displaced cell for Γ phonons, 32 runs (22 atoms, spin-polarised): from 12 min (49 k-points) to 2.3 h (196 k-points) on 16 vCPUs, summing to 30 h."]}}